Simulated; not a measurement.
{"formula": "FeCrN2", "space_group": "I-42d", "property": "band gap", "method": {"name": "HSE06, without phonons or spin–orbit coupling", "program": "dft", "known_error": "In our tests HSE06 and r²SCAN disagreed on which magnets are half-metals, as on Co₂MnSi and Co₂FeSi, and we have no test of one spin's gap against measurement."}, "notes": ["HSE06 exaggerates a metal's splitting of the spins, and can make a half-metal of one that really has no such gap, or no moments.", "The calculation keeps the crystal's symmetry, so it could miss a gap that needs orbitals or charges to order, or atoms to pair.", "The remaining notes are on the crystal's structure and ground state.", "r²SCAN can give a metal moments that are too large, or that the real one lacks, and can choose the wrong order."], "values": {"band_gap_eV": 0.0, "gap_of_one_spin_eV": 2.45}, "structure": {"cell": {"a": 4.426, "c": 8.837}, "sites": [["Fe", "4a", 0, 0, 0], ["Cr", "4b", 0, 0, 0.5], ["N", "8d", 0.2719, 0.25, 0.125]], "relaxed_in": "r²SCAN", "starting_structure": "a calculated one from the Alexandria database"}, "ground_state": {"method": "r²SCAN", "program": "dft", "energy_above_hull_meV_per_atom": 71, "band_gap_eV": 0.0, "magnetic_order": "ferrimagnetic"}, "notes_on_the_results": {"notes": ["It is a half-metal in HSE06: the majority spin has a gap of 2.45 eV, with the Fermi level about 1.8 eV above the gap's lower edge.", "In r²SCAN it is a half-metal too."]}, "run_times": {"this_property": ["HSE06 single point with band energies, 2 runs (8 atoms, 6×6×6 k-mesh, bands at 11 k-points, spin-polarised): 47 to 62 s each on 16 vCPUs (AMD EPYC).", "PBEsol+U single point, 6 runs (8 atoms, 32 k-points, spin-polarised): 6 to 10 s each on 4 vCPUs (AMD EPYC), summing to 47 s.", "PBEsol+U search for the lowest filling of the orbitals (8 atoms, 32 k-points, spin-polarised, light settings): 9 s on 4 vCPUs (AMD EPYC).", "Together these used 33 vCPU-minutes."]}}